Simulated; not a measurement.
{"formula": "Li4TaNb3O12", "space_group": "R3", "property": "point defect", "of": {"defect": "Li on Nb's site", "site": ["Nb", "3a", 0, 0, 0.1076]}, "method": {"name": "HSE06 supercell at one k-point, with the atoms relaxed from where r²SCAN left them after a search in PBEsol, and corrected for its size, with r²SCAN's changes of energy in a larger supercell of 220 atoms", "program": "VASP 6.6.1, with our DFT code for the band gap and the permittivities, and pydefect 0.10.1 for the correction", "known_error": "This sort of defect wasn't checked systematically, but donors' levels deeper than 0.1 eV were 0.3 eV from measured ones on average, and anion vacancies' 0.5 eV; those tests had no larger supercell and no relaxation in the hybrid."}, "notes": ["This Li has no valence electron left to give once the defect's charge is −4, so at 0 the further holes are on the host's atoms, some of which may have formed a new bond. Only the nearest neighbours are listed, so longer bonds may be left out. An element's sites are numbered in the order in which the structure lists them.", "In such a compound of Nb and Ta, HSE06's gap may be too wide as well as too narrow, and the levels' depths err with it.", "The remaining notes are on the crystal's structure and ground state.", "In a wide-gap oxide of Ti, V, Nb, Ta, Mo or W, the gap in r²SCAN is typically 0 to 15% below the measured edge of absorption, by our tests."], "caution": "Some of these results are doubtful; see the notes after them.", "values": {"host_band_gap_eV": 5.11, "stable_charges": null, "transition_levels": [{"charges": "+3/+1", "above_valence_band_eV": null, "below_conduction_band_eV": null}, {"charges": "+1/0", "above_valence_band_eV": 1.81, "below_conduction_band_eV": 3.3}, {"charges": "0/-4", "above_valence_band_eV": 2.13, "below_conduction_band_eV": 2.98}]}, "structure": {"cell": {"a": 5.137, "c": 27.725}, "sites": [["Li", "3a", 0, 0, 0], ["Li", "3a", 0, 0, 0.248], ["Li", "3a", 0, 0, 0.4984], ["Li", "3a", 0, 0, 0.7486], ["Ta", "3a", 0, 0, 0.3573], ["Nb", "3a", 0, 0, 0.1076], ["Nb", "3a", 0, 0, 0.6077], ["Nb", "3a", 0, 0, 0.8577], ["O", "9b", 0.0099, 0.3783, 0.4732], ["O", "9b", 0.0105, 0.6318, 0.723], ["O", "9b", 0.0101, 0.6316, 0.2232], ["O", "9b", 0.0108, 0.3799, 0.9732]], "relaxed_in": "r²SCAN", "starting_structure": "an ordered model of a disordered alloy, made by putting other elements into a structure from the Materials Project or the Crystallography Open Database and relaxing it with the learned potential PET-OMat"}, "ground_state": {"method": "r²SCAN", "program": "our DFT code", "energy_above_hull_meV_per_atom": 1, "magnetic_order": "none"}, "notes_on_the_results": {"notes": ["Charges from +4 to −4 were calculated, in a supercell of 80 atoms whose images lie 10.3 Å apart. There, at one mean-value k-point, away from Γ, VASP relaxed 185 defect structures with PBEsol, and then, with r²SCAN, the best at each charge that the defect held. A relaxation stops, often at its first step in the second functional, once it is predicted to gain under 4 meV more in the first or 8 meV in the second, and that gain is counted. One that runs out of steps may have up to 50 meV left. The size correction (after Kumagai and Oba) uses a static permittivity of 26 to 41 by axis. Each of three sites of Nb had its own search through the charges. The numbers here are for the site Nb1, on which the defect costs least in r²SCAN, to within 0.05 eV, at a charge of 0.", "VASP then relaxed the perfect cell and ten of the defect's structures in HSE06, on the same lattice. The perfect cell's atoms moved by up to 0.02 Å, which gained 0.14 eV, and the defect's structures were given the same moves beforehand. The valence-band top is the perfect cell's highest level, moved by r²SCAN's step from its k-point to the true top. The gap of 5.11 eV is HSE06's by our DFT code on r²SCAN's structure, plus the 0.08 eV by which relaxing widened it at the cell's k-point. These values leave out spin–orbit coupling, which narrows the ground state's gap by 0.05 eV.", "At a charge of +2 it was run only without spin, between two states that have spin. So a lower state there may have been missed, and the level that skips it isn't settled.", "With r²SCAN, VASP also relaxed the states that are stable or nearly so in a larger supercell, of 220 atoms whose images lie 13.6 Å apart, and corrected them likewise. That changed their energies by +0.25 eV at +2, +0.04 eV at +1, −0.01 eV at 0, −0.03 eV at −1, +0.02 eV at −2, +0.29 eV at −3 and +0.21 eV at −4. HSE06 wasn't run in that cell, and its energies at those charges are given the same changes.", "As the Fermi level rises through the gap, the defect's charge seems to go from +3 to +1, then 0, then −4. (+3/+1) isn't settled, and came out 0.82 eV above the valence-band top and 4.29 eV below the conduction-band bottom. It takes more than one electron at once (negative U), and there the charge +2 lies 1.21 eV higher. (+1/0) lies 1.81 eV above the valence-band top and 3.30 eV below the conduction-band bottom. (0/−4) lies 2.13 eV above the valence-band top and 2.98 eV below the conduction-band bottom. It takes more than one electron at once (negative U), and there the charge −1 lies 0.09 eV higher, −2 lies 0.56 eV higher and −3 lies 0.93 eV higher.", "Counting from the valence-band top, the study from r²SCAN's energies, in HSE06's gap of 5.03 eV on r²SCAN's structure, has (+1/0) at 1.82 eV; (0/−4) at 2.02 eV.", "At a charge of −4, it has 6 O at 2.10 Å and 2 Li at 2.45 to 2.53 Å, where Nb had 6 O at 1.87 to 2.12 Å, and one Li atom has moved 1.6 Å towards the defect's site. At a charge of 0, it has 6 O at 1.87 to 2.11 Å, where Nb had 6 O at 1.87 to 2.12 Å, and lies 0.5 Å off the site, and one O atom has moved 1.8 Å off its site. At a charge of +1, with one unpaired electron and 94% of the atoms' spin on three O, it has 5 O at 1.82 to 2.17 Å, where Nb had 6 O at 1.87 to 2.12 Å (of which 1 O is now 2.25 Å away), and lies 0.7 Å off the site, and one O atom has moved 1.8 Å off its site. At a charge of +3, with one unpaired electron and 69% of the atoms' spin on three O, it has 5 O at 1.79 to 2.11 Å, where Nb had 6 O at 1.87 to 2.12 Å (of which 1 O is now 2.74 Å away), and lies 0.9 Å off the site, and one O atom has moved 1.7 Å off its site.", "At a charge of −2 it can rearrange, but the best such structure that was found misses being stable by 0.56 eV where it comes nearest: it has 6 O at 1.92 to 2.22 Å, where Nb had 6 O at 1.87 to 2.12 Å, and lies 0.3 Å off the site, and one O atom has moved 2.0 Å off its site.", "At a charge of +4 the run of a structure that isn't among the stable ones in r²SCAN didn't finish soundly, and is left out.", "The defect's own relaxation in HSE06 gained 0.14 eV at +3, 0.19 eV at +2, 0.03 eV at +1, 0.05 eV at 0, 0.02 eV at −1, 0.05 eV at −2, 0.04 eV at −3 and 0.02 eV at −4.", "The following capture's numbers are only for information, and aren't settled, since one of its two states isn't counted as stable. At a charge of 0 the defect can capture an electron from the conduction-band bottom, which frees 2.89 eV. Its luminescence isn't settled, since with the atoms held the charge of −1 didn't stay on the defect, so these numbers are only for information. The atoms then move, by 7.5 amu^½ Å in mass-weighted distance, and give 2.79 eV to phonons, so the emission peaks at 0.10 eV. Of that relaxation, 0.25 eV is the correction for the cell's size, mostly for the ions' polarisation beyond it. The motion and its forces are only those within the cell. By the forces that set off that motion, the phonons' mean energy is 20 meV, and so the Huang–Rhys factor is 139. That makes the band 0.56 eV wide at half its height in the cold, and 0.92 eV at 300 K. The two states' parabolas cross 0.00 eV up, which is the classical barrier to capture without light. Any error in HSE06's gap passes into these energies. This capture is at the level (0/−1), 2.22 eV above the valence-band top and 2.89 eV below the conduction-band bottom. That isn't among the levels above, since the state at a charge of −1 misses being stable by 0.09 eV where it comes nearest. In that state, with one unpaired electron and 95% of the atoms' spin on two O, it has 5 O at 1.90 to 2.02 Å, where Nb had 6 O at 1.87 to 2.12 Å (of which 1 O is now 2.42 Å away), and lies 0.5 Å off the site, and one O atom has moved 0.9 Å off its site.", "The levels on the other sites are only for information, and are from r²SCAN's energies in the first supercell, counted from HSE06's valence-band top. On Nb3 it costs 0.13 eV less in mid-gap, and has (+1/0) at 1.72 eV; (0/−1) at 1.76 eV; (−1/−4) at 1.90 eV. On Nb2 it costs 0.08 eV more in mid-gap, and has (+4/+1) unsettled at 1.13 eV; (+1/0) at 1.74 eV; (0/−4) at 1.98 eV. So a lower state on another site may have been missed."]}, "run_times": {"this_property": ["Our DFT code, r²SCAN single point (20 atoms, 49 k-points): 5 s on 4 vCPUs (AMD EPYC 9R45).", "Our DFT code, HSE06 single point with band energies (20 atoms, 32 k-points, bands at 6 k-points): 65 s on 16 vCPUs (AMD EPYC).", "Our DFT code, r²SCAN single point with band energies (20 atoms, 108 k-points, bands at 4 k-points): 17 s on 4 vCPUs (AMD EPYC).", "Our DFT code, r²SCAN DFPT Γ-point phonons, permittivity and Born charges with their ground state (20 atoms, 49 k-points, further k-points of its own for the field's response): 37 s on 16 vCPUs (AMD EPYC).", "pydefect, finite-size charge corrections, 211 runs: 2 to 6 s each on 4 vCPUs, summing to 8.6 min.", "Its runs, timed or not, include those on the perfect crystal, and the semilocal search for the defect's structures."]}}